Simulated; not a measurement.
{"formula": "Li2AgSn", "space_group": "Fm-3m", "property": "phonon-limited electrical resistivity", "method": {"name": "An attempt at harmonic phonons and their coupling to the electrons by linear response in r²SCAN, without spin–orbit coupling, and then at the Boltzmann equation, whose result our own script scales to the converged plasma energy", "program": "dft", "known_error": "In our tests, several metals that have been made had an imaginary phonon in PBEsol, and of the 48 that didn't, three had one in r²SCAN."}, "notes": ["The DFT code relaxed the crystal again in r²SCAN, where its volume is the same. Linear response gave its harmonic phonons and their coupling to the electrons, on a mesh that stands for a supercell 14 Å wide. The electrons' smearing of 0.4 eV, with which the phonons were calculated, can hide a weak charge-density wave. For the sums over the Fermi surface, the phonons and their coupling were interpolated onto a much denser mesh.", "The remaining notes are on the crystal's structure and ground state.", "A real form can lie above another if it is made at high pressure or temperature. DFT can also misrank two forms, as r²SCAN puts rutile above anatase, and hcp Co above bcc."], "caution": "Some of these results are doubtful; see the notes after them.", "structure": {"cell": {"a": 6.48}, "sites": [["Li", "8c", 0.25, 0.25, 0.25], ["Ag", "4a", 0, 0, 0], ["Sn", "4b", 0.5, 0.5, 0.5]], "relaxed_in": "r²SCAN", "starting_structure": "a calculated one from the Materials Project"}, "values": {"resistivity_300K_microohm_cm": null}, "ground_state": {"method": "r²SCAN", "program": "dft", "energy_above_hull_meV_per_atom": 88, "magnetic_order": "none"}, "notes_on_the_results": {"notes": ["No value is given. In r²SCAN it has an imaginary harmonic phonon, of 1.6i meV at q = (0.5, 0.5, 0) in the reciprocal axes of the cell that is given, which is small enough to be an error of the meshes or the functional. In that phonon, Li has 51% of the atoms' mean square displacement, Sn 33% and Ag 17%. Of the mean square motion between Li and its nearest neighbours (Ag and Sn), 1% is along the bonds and the rest across them. There were 3 runs, in which the phonons' mesh, the k-points and the Fermi surface's mesh stood for supercells of the following widths. At 14, 41 and 119 Å, some phonons came out imaginary between the calculated wavevectors, and λ was 0.90. At 18, 55 and 137 Å, a calculated phonon was imaginary, at 1.8i meV. At 18, 73 and 137 Å, a calculated phonon was imaginary, at 1.6i meV. The last run that gave numbers is the one at 14, 41 and 119 Å.", "The run's numbers follow all the same. They may be far off.", "By the Boltzmann equation, phonons give a perfect crystal 21.8 μΩ cm at 300 K.", "Carriers, in r²SCAN: a plasma energy of 7.18 eV, 0.28 states per eV per atom at the Fermi level, and a root mean square speed of 1.09 × 10⁶ m/s.", "Scattering: λ = 0.90, and λ_tr = 1.02 with each collision counted by how much it turns the current. Half of λ_tr comes from phonons under 5.5 meV. The lifetime, by Drude's formula, is 4.35 fs.", "In μΩ cm, the resistivity is 1207 λ_tr over the square of the plasma energy in eV, times 0.98 for how fully 300 K excites the phonons, and times 0.94 for the rest: the current favours the states that scatter least, and the bands change within kT of the Fermi level. With only the temperature and the phonons' excitation changed, as in Ziman's formula, it rises by 0.346% per K at 300 K, and falls to 4.94 μΩ cm at 77 K, where that formula errs high. Half of the resistivity at 77 K comes from phonons under 4.9 meV.", "The mean free path, weighted by the current, is 5.05 nm. A square wire 8 nm wide along an edge of the cubic cell would have 33.0 μΩ cm, if its walls scatter every electron diffusely. Wires in other directions may differ: in our two tests on cubic metals, they gave up to 7% more in NiAl, and about twice as much in ReO₃.", "By Drude's formula, the resistivity is scaled from the plasma energy on the Fermi surface's mesh to the converged one. The mean free path isn't scaled, and its change with the mesh isn't given. With an eighth of the points on the mesh for the Fermi surface, the resistivity comes out within 1%, and the wire's differs by under 1%. The full mesh's density of states is within 3% of the converged one. These numbers are from the run at 14, 41 and 119 Å. The usual correction of the interpolated phonons, from a finer mesh of k-points, couldn't be had, so they are interpolated plainly, which can put λ a fifth or more off.", "The remaining notes are on the crystal's structure and ground state.", "The crystal lies 88 meV per atom above another structure of this formula, a measured one (COD 1509448) in space group F-43m."]}, "run_times": {"this_property": ["r²SCAN single point (4 atoms, 5×5×5 k-mesh): 5 s on 4 vCPUs (Intel Xeon).", "r²SCAN relaxation, 2 runs (4 atoms, 4 steps): 8 s (8×8×8 k-mesh) and 13 s (15×15×15 k-mesh) on 4 vCPUs (Intel Xeon).", "r²SCAN DFPT electron–phonon coupling with its ground state, Boltzmann resistivity and Eliashberg equations (4 atoms, 9×9×9 k-mesh, 3×3×3 q-mesh, 26×26×26 fine k- and q-mesh): 7.5 min on 16 vCPUs (Intel Xeon).", "r²SCAN DFPT electron–phonon coupling with its ground state, Boltzmann resistivity and Eliashberg equations, completed despite an imaginary phonon, 2 runs (4 atoms, 4×4×4 q-mesh, 30×30×30 fine k- and q-mesh): 3.1 min (12×12×12 k-mesh) and 4.5 min (16×16×16 k-mesh) on 60 vCPUs (Intel Xeon).", "Together these used 9.6 vCPU-hours."]}}